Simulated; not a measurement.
{"step": "Co(CO)3(NO)* → Co(CO)3* + NO*", "face": "Co(0001)", "about": "Part of a network of reactions for the thermal atomic layer deposition of Co on itself. The slab was cut from the crystal at rev-vdW-DF2's lattice (a = 2.478, c = 4.003 Å), and is 6.0 Å thick, with its lowest 50% of atoms held. It's a magnet in rev-vdW-DF2, with up to 1.7 μB on an atom, and the learned potentials that proposed its structures take no spin. In rev-vdW-DF2's tests of this slab with Cl, CO and an adatom, a finer k-mesh than the energies' moved an energy of adsorption by up to 0.02 eV (1.2%), a wider cell (where the site was the same) by 0.01 eV (0.7%), and more held layers by 0.02 eV (0.9%), where the percentages are of those energies' mean size. r²SCAN+rVV10 makes the clean slab a stronger magnet than rev-vdW-DF2 does (1.80 μB an atom against 1.67), and can stand apart on it: counted from CH₄ and H₂, it puts a C atom 0.67 eV higher, against at most 0.13 on the pure metals without spin.", "method": "Plane-wave PAW DFT in our DFT code. rev-vdW-DF2 made the structures and vibrations, from starts that learned potentials proposed, and r²SCAN+rVV10, optB88-vdW and RPBE are single points on those structures. optB88-vdW is close kin to rev-vdW-DF2, so their agreement shows little, and RPBE has no dispersion, so it binds large fragments too weakly. A star marks what is adsorbed. Each fragment is alone in its cell on a clean face, where a film that grows is crowded and rough. Energies are electronic, with no zero-point energy unless they say so. The slab is Co64, with its lowest 32 atoms held, in a cell of 0.85 nm² by 22.5 Å, with a dipole correction. Its k-mesh is 2×2 shifted for structures and 3×3 shifted for energies, which are extrapolated from a Gaussian smearing of 0.2 eV. Each energy had a search for lower electronic states. rev-vdW-DF2's also tested for a magnet, and the other methods have spin only where it found one. Wavenumbers are with the slab held still, so by the reduced mass the stretch of a bond to one of its atoms is too low, by up to about half where that atom is much the lighter. Reactants and products are each at their lowest found, and apart, from runs that aren't among those timed here. For a metal complex that any cycle doses, a whole silane, H2, O2, O3 and N2O, that is only among the forms in which it lands from the gas. Free molecules and solids were relaxed in rev-vdW-DF2 too, in cells and meshes of their own, and each method has one cutoff for them and the slab. Atoms count as bonded within 1.22 times the sum of their covalent radii plus 0.1 Å, and hollows of different stacking aren't told apart.", "search": "The learned potential PET-MAD began 18 scans and 40 guesses with the bonds half made, and refined the lowest, which it also tried at 24 other places. Another learned potential climbed from 32 copies of the lowest tops. DFT tried 4 of the lowest paths, and a lower one may exist. Moves between sites and conformers are taken to be faster than the step. One calculator jumped between all these structures, which is the likely cause of any warning on its trajectory's energy.", "known_errors": ["Against 15 barriers of small molecules on Ru, Rh, Ir and NiAl, derived from measurements (three are those of functionals that match molecular beams, one of them RPBE), the mean absolute error was 0.41 eV (46% of the mean size) in rev-vdW-DF2, 0.50 (55%) in r²SCAN+rVV10, 0.35 (39%) in optB88-vdW and 0.16 (18%) in RPBE. On average rev-vdW-DF2 put the 7 from the gas 0.56 eV (77%) too low, the 5 splittings on the surface 0.29 eV (31%) too low and the 3 recombinations 0.28 eV (22%) too high. In rev-vdW-DF2, 29 differences between them of over 0.2 eV (0.87 on average) were 58% off, and 86% had the right sign. So rev-vdW-DF2 missed our pass mark (0.2 eV and 25%, with differences under 50% off and 85% right in sign). RPBE met it. Trends between faces are barely tested. No measured case had a halogen, a precursor or a large ligand, or was on Mo or a silicide.", "In all 26 whole reactions that were checked against tabulated enthalpies (of metal halides, carbonyls and RuO₄), all four methods put the way from the gaseous precursor to the film too far uphill, by a mean 1.6 to 1.9 eV a molecule (47% to 57% of the mean size). Their spread doesn't show this error, and how it's shared among the steps is unknown.", "A random 162 steps were searched again on PET-MAD alone, about three times as hard and from another seed. In rev-vdW-DF2 its top was over 0.1 eV lower (about 14% of a typical barrier) in 24, and that much higher in 11. Only 10 of the lower ones were converged saddles that lead to the products, and those were at most 0.5 eV lower.", "As a test of the program alone, VASP made r²SCAN+rVV10 single points on the same structures for 1099 steps of smaller fragments without spin. Its barriers differed from our DFT code's by a mean 0.004 eV (0.6% of their mean size), and by at most 0.03."], "outcome": "The top is a saddle that was converged on DFT's forces, with a negative curvature along its mode. DFT relaxations from its two sides gave the structures before and after it. Those could stop at 0.05 eV/Å, so either may be a shelf and no true minimum.", "top_above_the_reactants_eV": {"r²SCAN+rVV10": 0.19, "optB88-vdW": 0.23, "RPBE": 0.11}, "top_above_the_free_molecule_eV": {"r²SCAN+rVV10": -2.66, "optB88-vdW": -2.51, "RPBE": -0.5, "signs": "agree"}, "reaction_energy_eV": {"rev-vdW-DF2": -0.21, "r²SCAN+rVV10": -0.31, "optB88-vdW": -0.2, "RPBE": -0.29, "range": "0.11 eV, 44% of their mean size (0.11 eV without RPBE)", "signs": "agree"}, "rates": {"about": "By transition-state theory, at kT/h over the highest in free energy of the top and the two sides, with no tunnelling, diffusion or count of equivalent paths. Where two fragments meet, a constant is per site, and is to be multiplied by both coverages. The adsorbate's atoms vibrate harmonically on a rigid slab, with imaginary modes and those under 50 cm⁻¹ raised to that, which understates the entropy of what is loosely bound.", "°C": [200, 300, 400], "forward": {"rev-vdW-DF2_zero_point_change_to_the_top_eV": -0.01, "rev-vdW-DF2_prefactor_over_the_top_at_300_°C_per_s": "1.8e+13", "log10_rate_constant_per_s": {"rev-vdW-DF2": [10.6, 11.1, 11.4], "r²SCAN+rVV10": [11.3, 11.7, 12.0], "optB88-vdW": [10.9, 11.3, 11.6], "RPBE": [12.2, 12.4, 12.6], "range": [1.6, 1.3, 1.2], "range_without_RPBE": [0.7, 0.6, 0.6]}}, "backward": {"rev-vdW-DF2_zero_point_change_to_the_top_eV": 0.05, "rev-vdW-DF2_prefactor_over_the_top_at_300_°C_per_s": "3.8e+12", "log10_rate_constant_per_s": {"rev-vdW-DF2": [7.1, 8.1, 8.7], "r²SCAN+rVV10": [6.8, 7.8, 8.5], "optB88-vdW": [7.4, 8.3, 8.9], "RPBE": [7.9, 8.7, 9.2], "range": [1.1, 0.9, 0.7], "range_without_RPBE": [0.6, 0.5, 0.4]}}, "from_the_gas": {"about": "Of an ideal gas that is trapped at every collision, and then either leaves or takes this step, on 15 sites a nm².", "collisions_per_site_and_s_at_10_Pa": [6100.0, 5600.0, 5100.0], "log10_chance_per_collision": {"rev-vdW-DF2": [0.0, 0.0, 0.0], "r²SCAN+rVV10": [0.0, 0.0, 0.0], "optB88-vdW": [0.0, 0.0, 0.0], "RPBE": [-0.9, -1.7, -2.3], "range": [0.9, 1.7, 2.3], "range_without_RPBE": [0.0, 0.0, 0.0]}}}, "in_rev-vdW-DF2": {"apart": {"Co(CO)3(NO)*": "Co to 2 Co; C to 3 Co (×2); O to 1 Co (×2); N to 3 Co", "Co(CO)3*": "Co to 3 Co; C to 3 Co (×2); C to 1 Co", "NO*": "N to 3 Co"}, "along_the_path": {"before": {"eV_against_the_top_on_the_structures_mesh": -0.11, "parting_Co1–O9_Å": 2.06, "bonded": "Co to 3 Co; C to 3 Co; O to 1 Co; C to 1 Co; N to 3 Co"}, "top": {"eV_against_the_top_on_the_structures_mesh": 0.0, "parting_Co1–O9_Å": 2.68, "bonded": "Co to 3 Co; C to 3 Co; O to 1 Co (×2); C to 2 Co; N to 3 Co"}, "after": {"eV_against_the_top_on_the_structures_mesh": -0.09, "parting_Co1–O9_Å": 3.48, "bonded": "Co to 4 Co; C to 3 Co (×2); O to 1 Co (×2); N to 3 Co"}}, "at_the_top": {"bonds_to_the_slab_Å": {"Co1–Co(s)": [2.36, 2.45, 2.52], "C2–Co(s)": [2.04, 2.11, 2.16], "O3–Co(s)": [2.12], "C4–Co(s)": [1.93, 2.32], "O5–Co(s)": [2.17], "N8–Co(s)": [1.85, 1.86, 1.89]}, "own_bonds_Å": {"Co1–C2": 1.86, "C2–O3": 1.23, "Co1–C4": 1.86, "C4–O5": 1.21, "Co1–C6": 1.76, "C6–O7": 1.15, "N8–O9": 1.24}, "bader_charge_e": -1.48, "bader_charges_e": {"Co1": 0.53, "C2": 0.44, "O3": -1.07, "C4": 0.54, "O5": -1.1, "C6": 0.95, "O7": -1.09, "N8": -0.27, "O9": -0.43}, "work_function_eV": {"clean": 5.21, "with_it": 5.72}, "d_band_centre_of_the_bonded_atoms_when_clean_eV": -1.39, "moment_of_the_cell_μB": {"clean": 106.89, "with_it": 103.9}, "largest_move_of_a_slab_atom_Å": 0.18, "wavenumbers_cm-1": "62i 42 57 86 88 128 132 168 178 210 219 291 338 345 349 385 396 412 428 443 451 521 531 1355 1529 1600 2027", "structure_Å": "Co1 0.00 0.00 1.98; C2 1.68 0.71 1.61; O3 2.65 1.25 2.13; C4 -1.74 -0.60 1.71; O5 -2.85 -0.79 2.18; C6 -0.25 0.80 3.53; O7 -0.43 1.37 4.51; N8 1.60 -2.24 1.27; O9 1.37 -2.25 2.48; Co(s) -0.93 -0.85 -0.02; Co(s) 1.59 -0.74 0.17; Co(s) 0.39 1.42 0.03; Co(s) 2.91 1.39 0.03; Co(s) -3.37 -0.79 0.06; Co(s) 0.37 -2.95 0.03; Co(s) 2.87 -2.92 0.08"}}, "doubts": ["Some of these results are doubtful; see the notes after them."], "notes_on_the_results": {"doubts": ["Co(CO)3(NO)* has a ligand that touches its Co only by another atom than the usual N, which is 2.54 Å away.", "Co(CO)3* has a ligand that touches its Co only by another atom than the usual C, which is 2.59 Å away.", "Co(CO)3* has a ligand that touches its Co only by another atom than the usual C, which is 2.38 Å away.", "On PET-MAD the molecule broke as it landed in 21 of 112 tries, so it probably also has a faster way to split than this one."]}, "run_times": ["a search for a fragment's poses with the learned potential PET-MAD (73 atoms): 2,789 s on 16 vCPUs (Intel Xeon).", "a search for a step's saddles with the learned potential PET-MAD (73 atoms): 1,909 s on 16 vCPUs (AMD EPYC).", "rev-vdW-DF2 search for a saddle and its ends in our DFT code, with the learned potential PET-MAD choosing the steps, 2 runs (73 atoms): 1,036 to 1,879 s each on 16 vCPUs (AMD EPYC, Intel Xeon).", "rev-vdW-DF2 relaxation of a slab in our DFT code (64 atoms): 82 s on 16 vCPUs (Intel Xeon).", "rev-vdW-DF2 single point on a slab in our DFT code, with a search for lower electronic states, 3 runs (64 to 73 atoms): 138 to 294 s each on 16 vCPUs (Intel Xeon).", "r²SCAN+rVV10 single point on a slab in our DFT code, with a search for lower electronic states, 2 runs (64 to 73 atoms): 241 to 428 s each on 16 vCPUs (AMD EPYC).", "optB88-vdW single point on a slab in our DFT code, with a search for lower electronic states, 2 runs (64 to 73 atoms): 277 to 416 s each on 16 vCPUs (Intel Xeon).", "RPBE single point on a slab in our DFT code, with a search for lower electronic states, 2 runs (64 to 73 atoms): 124 to 467 s each on 16 vCPUs (AMD EPYC, Intel Xeon).", "searches for saddles and their ends with a learned potential, and not DFT (73 atoms): 32 s on one shared H100.", "rev-vdW-DF2 force constants of an adsorbate by finite differences in our DFT code, 2 runs (73 atoms): 833 to 876 s each on 16 vCPUs (Intel Xeon)."]}